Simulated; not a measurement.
{"material": "Pnma Ni₂Si(101) on P6₃/mmc AuSn(0001)", "family": "joints between two conductors", "design": {"substrate": "AuSn", "film": "Ni2Si", "fit": 1}, "method": "One abrupt interface between two stoichiometric slabs in vacuum, at 0 K, with the film strained to the substrate. Indices are on the axes of each space group's standard setting. Each crystal was relaxed beforehand in r²SCAN+rVV10 in VASP. The learned potential PET-MAD ranked its faces and endings, and with D3 chose the arrangement, and but for magnetic metals and some other magnets set the film's thinning and inner displacements and each slab's far face, which DFT holds as they are. r²SCAN+rVV10 in our DFT code (PAW, 480 eV, dipole correction) relaxed up to 6 Å on each side of the interface, and the same atoms of each slab alone, for up to three pairs of endings. The values are those of the pair with the highest work of separation less the cost of its two cuts, which is the potential's less what the bare slabs gain in DFT.", "check_against_measurements": {"summary": "The works were compared with published values for 30 pairs. The 6 pairs of solid elements, whose values rest on estimated surface energies, were 0.27 J/m² off (root mean square), but the 24 of a metal on a carbide, nitride or boride, mostly measured as liquid drops and then raised by 28% (the median by which the solid metals' calculated surface energies exceed their liquids' measured surface tensions), were 1.3 J/m² too high on average, and their differences hardly beat predicting none (1.15 against 1.26 J/m²). The work functions of 41 faces, nearly all of elements, were 0.31 eV off, and 0.11 eV too low on average. Works between other compounds, and the distance, are unchecked. About a fifth of the library was added after this comparison: most of its magnets, ordered alloys and semimetals, every crystal of over 24 atoms, and those with Pr, Nd or a noble gas.", "properties": {"work of separation": {"bar": "missed, with an error in a change of 1.18 J/m², against a bar of 0.45 and 1.44 for predicting no change", "least_change_taken_as_resolved": "1.45 J/m²"}, "contact potential": {"bar": "missed, with an error in a change of 0.41 eV, against a bar of 0.30 and 0.82 for predicting no change", "least_change_taken_as_resolved": "0.45 eV"}}}, "warnings": ["Nothing tests how far the two crystals would react in time, or whether this interface could be grown. Other faces, endings or oxygen contents can give very different values."], "caution": "Some of these results are doubtful; see the notes after them.", "substrate": {"formula": "AuSn", "space_group": "P6_3/mmc", "lattice_lengths_A": [4.334, 4.334, 5.586], "face": "(0001)", "cells_in_the_ending": 1, "outer_planes_before_relaxing": "Au, Sn at 1.4 Å, Au at 2.8 Å", "on_the_relaxed_bare_face": "each element's outermost atom lies at a depth of 0.0 Å for Sn and 1.5 Å for Au", "bare_work_function_eV": 4.37}, "film": {"formula": "Ni2Si", "space_group": "Pnma", "lattice_lengths_A": [4.913, 3.698, 6.996], "face": "(101)", "cells_in_the_ending": 1, "outer_planes_before_relaxing": "NiSi, Ni₂ at 0.5 Å, NiSi at 1.0 Å, NiSi at 2.1 Å", "on_the_relaxed_bare_face": "each element's outermost atom lies at a depth of 0.0 Å for Ni and 0.2 Å for Si", "note": "The lattice lengths are the unstrained crystal's, and the bare levels the strained film's.", "bare_work_function_eV": 4.94}, "fit": "2 cells of Ni₂Si(101) on 4 of AuSn(0001), with [010] along [1-100], in 65.1 Å² and 112 atoms; the film is strained by +1.5% and +1.4% in the plane and −1.7% along its normal", "values": {"work_of_separation_J_per_m2": 2.31, "shortest_distance_across_A": 2.48, "contact_potential_eV": 0.57}, "standard_errors": {}, "definitions": {"work_of_separation_J_per_m2": "The energy to part the interface into two relaxed slabs, with the film still strained.", "shortest_distance_across_A": "The shortest distance between an atom of the substrate and one of the film.", "contact_potential_eV": "The film's work function less the substrate's, on the bare faces that join."}, "search": ["the learned potential PET-MAD, with D3's dispersion, relaxed 96 placings of 6 pairs of endings, and has a work of separation of 2.54 J/m² for this one", "AuSn ends, before relaxing and in one cell of its face, in Au, Sn at 1.4 Å, Au at 2.8 Å", "Ni₂Si ends, before relaxing and in one cell of its face, in NiSi, Ni₂ at 0.5 Å, NiSi at 1.0 Å, NiSi at 2.1 Å"], "other_endings": ["in the same DFT with Ni₂Si ending in NiSi, Ni₂Si at 0.7 Å, Ni at 1.2 Å, NiSi at 2.2 Å, which ranks 0.13 J/m² behind: contact potential +0.62 eV and work of separation 2.19 J/m², with a bare work function of 4.98 eV for Ni₂Si and Si–Au nearest across (its joined cell's furthest atom, of Au, moved 1.76 Å; less sure, for a rearranged joined cell and a rearranged bare slab)", "in the same DFT with Ni₂Si ending in Ni₂Si, NiSi at 0.8 Å, NiSi at 1.8 Å, Ni₂Si at 2.4 Å, which ranks 0.44 J/m² behind: contact potential +0.29 eV and work of separation 2.06 J/m², with a bare work function of 4.66 eV for Ni₂Si and Si–Au nearest across (its joined cell's furthest atom, of Au, moved 1.67 Å; less sure, for a rearranged joined cell and a rearranged bare slab)"], "bonding": "shortest distance across 2.48 Å (Si–Au, the film's atom first); contacts within 1.17 times their covalent radii and 0.7 Å of both atoms' shortest: Si–Au 7.7 per nm² at 2.48–2.53 Å, Ni–Au 21.5 per nm² at 2.54–2.96 Å, Ni–Sn 7.7 per nm² at 2.60–2.79 Å", "structure": {"cell_A": [[0.0, 7.507, 0.0], [-8.669, 0.0, 0.0], [0.0, 0.0, 38.4]], "symbols": "Sn Au Sn Au Sn Au Sn Au Sn Au Sn Au Sn Au Sn Au Sn Au Sn Au Sn Au Sn Au Sn Au Sn Au Sn Au Sn Au Sn Au Sn Au Sn Au Sn Au Ni Si Ni Ni Ni Si Si Ni Ni Ni Si Ni Ni Si Ni Ni Ni Si Si Ni Ni Ni Si Ni Ni Si Ni Ni Ni Si Si Ni Ni Ni Si Ni Ni Si Ni Ni Ni Si Si Ni Ni Ni Si Ni Ni Si Ni Ni Ni Si Si Ni Ni Ni Si Ni Ni Si Ni Ni Ni Si Si Ni Ni Ni Si Ni", "substrate_atoms": 40, "positions_from_the_learned_potential_A": [[-2.17, 1.25, 7.08], [-4.34, 0.0, 8.27], [-4.34, 2.5, 9.72], [-4.34, 7.51, 11.14], [-2.17, 1.25, 12.55], [-4.33, 0.0, 13.95], [-4.24, 2.47, 15.31], [-4.38, 6.85, 16.81], [-2.46, 1.01, 17.96], [-4.98, 0.8, 19.15], [-4.34, 5.0, 7.08], [-6.51, 3.75, 8.27], [-6.5, 6.26, 9.72], [-6.5, 3.75, 11.14], [-4.33, 5.0, 12.55], [-6.5, 3.75, 13.95], [-6.52, 6.26, 15.19], [-6.04, 3.96, 16.82], [-5.38, 5.5, 19.08], [-0.53, 3.13, 19.6], [-6.51, 1.25, 7.08], [-0.01, 0.0, 8.27], [-0.0, 2.5, 9.72], [-0.0, 7.51, 11.14], [-6.5, 1.25, 12.55], [0.0, 0.0, 13.95], [-8.61, 2.51, 15.19], [-0.05, 0.02, 16.69], [-7.19, 1.79, 18.1], [-0.53, 7.25, 19.53], [-0.01, 5.0, 7.08], [-2.17, 3.75, 8.27], [-2.17, 6.26, 9.72], [-2.17, 3.75, 11.14], [-8.67, 5.0, 12.55], [-2.17, 3.75, 13.95], [-2.17, 6.13, 15.33], [-1.94, 3.58, 16.88], [-8.41, 5.08, 17.95], [-3.74, 3.36, 19.06], [-0.79, 3.31, 31.32], [-5.59, 5.19, 31.08], [-4.35, 3.31, 30.94], [-2.39, 5.19, 31.01], [-6.9, 3.31, 30.7], [-8.46, 5.19, 30.62], [-2.41, 3.31, 29.72], [-4.1, 5.19, 29.26], [-0.04, 3.31, 29.01], [-6.82, 5.19, 28.94], [-5.45, 3.31, 28.81], [-1.73, 5.19, 28.48], [-3.45, 3.32, 27.63], [-8.45, 5.19, 27.31], [-7.08, 3.3, 27.13], [-5.13, 5.19, 27.07], [-1.06, 3.31, 26.74], [-2.79, 5.19, 26.46], [-5.21, 3.31, 25.74], [-6.99, 5.19, 25.42], [-2.9, 3.31, 25.11], [-0.96, 5.19, 25.04], [-8.27, 3.31, 24.91], [-4.59, 5.19, 24.56], [-6.32, 3.3, 23.72], [-2.6, 5.19, 23.38], [-1.18, 3.32, 23.22], [-7.99, 5.19, 23.13], [-3.97, 3.33, 22.95], [-5.71, 5.14, 22.51], [-7.95, 3.32, 21.79], [-1.2, 5.21, 21.45], [-5.63, 3.35, 21.08], [-3.78, 5.2, 21.19], [-2.49, 3.34, 21.19], [-7.46, 5.22, 20.58], [-0.79, 7.07, 31.32], [-5.59, 1.44, 31.08], [-4.35, 7.07, 30.94], [-2.39, 1.44, 31.01], [-6.9, 7.07, 30.7], [-8.46, 1.44, 30.62], [-2.41, 7.07, 29.72], [-4.1, 1.44, 29.26], [-0.04, 7.06, 29.01], [-6.82, 1.44, 28.94], [-5.45, 7.07, 28.81], [-1.73, 1.44, 28.48], [-3.45, 7.07, 27.63], [-8.45, 1.43, 27.31], [-7.08, 7.06, 27.13], [-5.13, 1.44, 27.07], [-1.06, 7.07, 26.74], [-2.79, 1.44, 26.46], [-5.22, 7.07, 25.74], [-6.98, 1.43, 25.43], [-2.91, 7.07, 25.12], [-0.95, 1.44, 25.04], [-8.27, 7.06, 24.89], [-4.61, 1.44, 24.55], [-6.32, 7.06, 23.71], [-2.6, 1.45, 23.41], [-1.23, 7.07, 23.22], [-7.97, 1.44, 23.16], [-3.95, 7.06, 22.92], [-5.7, 1.45, 22.47], [-8.05, 7.08, 21.79], [-1.18, 1.42, 21.54], [-5.74, 7.0, 21.24], [-3.74, 1.46, 21.29], [-2.54, 7.07, 21.07], [-7.28, 1.44, 20.68]], "relaxed_positions_A": [[-2.17, 1.25, 7.08], [-4.34, 0.0, 8.27], [-4.34, 2.5, 9.72], [-4.34, 7.51, 11.14], [-2.17, 1.25, 12.55], [-4.33, 0.0, 13.95], [-4.22, 2.46, 15.44], [-4.43, 7.16, 16.72], [-2.43, 1.09, 17.97], [-4.96, 0.78, 19.2], [-4.34, 5.0, 7.08], [-6.51, 3.75, 8.27], [-6.5, 6.26, 9.72], [-6.5, 3.75, 11.14], [-4.33, 5.0, 12.55], [-6.5, 3.75, 13.95], [-6.56, 6.25, 15.27], [-6.13, 3.94, 16.79], [-5.37, 5.56, 18.99], [-0.52, 3.11, 19.57], [-6.51, 1.25, 7.08], [-0.01, 0.0, 8.27], [-0.0, 2.5, 9.72], [-0.0, 7.51, 11.14], [-6.5, 1.25, 12.55], [0.0, 0.0, 13.95], [-8.64, 2.52, 15.21], [-0.1, 0.04, 16.7], [-7.17, 1.77, 18.1], [-0.53, 7.27, 19.53], [-0.01, 5.0, 7.08], [-2.17, 3.75, 8.27], [-2.17, 6.26, 9.72], [-2.17, 3.75, 11.14], [-8.67, 5.0, 12.55], [-2.17, 3.75, 13.95], [-2.19, 6.1, 15.44], [-1.92, 3.66, 16.93], [-8.39, 5.11, 17.98], [-3.82, 3.37, 19.07], [-0.73, 3.34, 31.38], [-5.54, 5.21, 31.14], [-4.29, 3.34, 31.0], [-2.33, 5.21, 31.07], [-6.84, 3.34, 30.76], [-8.4, 5.21, 30.68], [-2.35, 3.34, 29.78], [-4.04, 5.22, 29.32], [0.01, 3.33, 29.07], [-6.77, 5.21, 29.0], [-5.4, 3.34, 28.87], [-1.67, 5.21, 28.54], [-3.39, 3.34, 27.69], [-8.39, 5.21, 27.37], [-7.03, 3.33, 27.19], [-5.08, 5.21, 27.13], [-1.0, 3.34, 26.81], [-2.73, 5.22, 26.52], [-5.21, 3.33, 25.76], [-6.99, 5.21, 25.46], [-2.89, 3.33, 25.17], [-0.94, 5.21, 25.07], [-8.26, 3.33, 24.89], [-4.57, 5.21, 24.6], [-6.29, 3.32, 23.73], [-2.56, 5.2, 23.41], [-1.19, 3.34, 23.22], [-7.96, 5.22, 23.13], [-3.91, 3.37, 22.95], [-5.65, 5.17, 22.54], [-7.96, 3.34, 21.77], [-1.2, 5.24, 21.44], [-5.64, 3.36, 21.14], [-3.79, 5.22, 21.14], [-2.48, 3.37, 21.15], [-7.4, 5.24, 20.59], [-0.73, 7.09, 31.38], [-5.54, 1.46, 31.14], [-4.29, 7.09, 31.0], [-2.33, 1.46, 31.07], [-6.84, 7.09, 30.76], [-8.4, 1.46, 30.68], [-2.35, 7.09, 29.78], [-4.04, 1.46, 29.32], [0.01, 7.09, 29.07], [-6.77, 1.46, 29.0], [-5.4, 7.09, 28.87], [-1.67, 1.46, 28.54], [-3.39, 7.09, 27.69], [-8.39, 1.46, 27.37], [-7.03, 7.08, 27.19], [-5.08, 1.46, 27.13], [-1.0, 7.09, 26.81], [-2.73, 1.46, 26.52], [-5.22, 7.09, 25.76], [-6.99, 1.45, 25.47], [-2.89, 7.1, 25.17], [-0.93, 1.46, 25.08], [-8.27, 7.08, 24.87], [-4.58, 1.45, 24.56], [-6.29, 7.08, 23.73], [-2.57, 1.46, 23.44], [-1.24, 7.08, 23.22], [-7.95, 1.46, 23.16], [-3.88, 7.06, 22.92], [-5.68, 1.47, 22.5], [-8.08, 7.1, 21.77], [-1.19, 1.44, 21.53], [-5.74, 7.02, 21.27], [-3.73, 1.49, 21.31], [-2.54, 7.09, 21.03], [-7.24, 1.45, 20.69]], "largest_force_eV_per_A": 0.034}, "notes_on_the_results": {"warnings": ["The joined cell has rearranged, moving an atom of Au in AuSn by 2.8 Å, and another search could end elsewhere.", "Alone, the slab of AuSn has rearranged, moving an atom of Au by 2.9 Å. Its bare levels are that slab's, and the work is measured against it."]}, "run_times": ["structure search with the learned potential PET-MAD and D3 (112 atoms): 453 s on 16 vCPUs (AMD EPYC).", "r²SCAN+rVV10 relaxation of a slab in our DFT code, 7 runs (40 to 112 atoms): 96 to 338 s each on 16 vCPUs (Intel Xeon).", "r²SCAN+rVV10 single point of a slab in our DFT code, 7 runs (40 to 112 atoms): 82 to 431 s each on 16 vCPUs (Intel Xeon)."]}